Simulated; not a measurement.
{"formula": "AgGa4Bi", "space_group": "C2/m", "property": "plasma frequency and Fermi velocity", "method": {"name": "r²SCAN", "program": "The DFT code and BoltzTraP2 26.3.1", "known_error": "In our tests on 28 metals, its plasma frequencies missed the measured ones by 13% in the median and were mostly too high, most of all in the magnets Fe and FeSn, at 1.7 and 2.6 times the measured."}, "notes": ["BoltzTraP2 interpolated the bands from 5348 irreducible k-points. The sums over the Fermi surface are at 300 K, without spin–orbit coupling. The plasma frequency is Drude's, unscreened. All electrons are taken to have one mean free path λ, which isn't calculated. Correlations that make electrons heavier are left out."], "structure": {"cell": {"a": 12.766, "b": 6.354, "c": 6.506, "beta": 106.28}, "sites": [["Ag", "4i", 0.0784, 0, 0.3683], ["Ga", "4g", 0, 0.2472, 0], ["Ga", "4i", 0.208, 0, 0.1185], ["Ga", "8j", 0.0878, 0.2997, 0.6903], ["Bi", "4i", 0.273, 0, 0.7365]], "relaxed_in": "r²SCAN", "starting_structure": "a calculated one from the Alexandria database"}, "values": {"plasma_frequency_eV": 4.75, "rms_fermi_velocity_1e5_m_per_s": 7.97, "resistivity_times_mean_free_path_1e-16_ohm_m2": 18.7, "lowest_plasma_frequency_eV": 3.96, "highest_plasma_frequency_eV": 5.76, "resistivity_times_mean_free_path_along_best_axis_1e-16_ohm_m2": 13.1, "resistivity_times_mean_free_path_along_worst_axis_1e-16_ohm_m2": 26.3}, "ground_state": {"method": "r²SCAN", "program": "dft", "energy_above_hull_meV_per_atom": 116, "magnetic_order": "none"}, "notes_on_the_results": {"notes": ["The plasma frequency is 5.76 eV at 8° from [101], 4.33 along b and 3.96 at 21° from c, with a root mean square of 4.75. On their own k-mesh, these sums have 0.29 states per eV and atom at the Fermi level.", "The resistivity times λ is 13.1 × 10⁻¹⁶ Ω m² at 10° from [101], 21.9 along b and 26.3 at 24° from c, with a harmonic mean of 18.7."]}, "run_times": {"this_property": ["r²SCAN single point with band energies, 12 runs (12 atoms, 180 k-points): from 8 s (bands at 88 k-points) to 51 s (bands at 320 k-points) on 16 vCPUs, summing to 6.0 min.", "BoltzTraP2, band interpolation and Boltzmann transport, 4 runs (12 atoms): from 6 s (4 bands, 88 irreducible k-points) to 20 s (5 bands, 1,738 irreducible k-points) on 4 vCPUs (AMD EPYC), summing to 43 s.", "BoltzTraP2, band interpolation and Boltzmann transport (12 atoms, 5 bands, 5,348 irreducible k-points): 73 s on 32 vCPUs (Intel Xeon).", "Together these used 2.3 vCPU-hours."]}}